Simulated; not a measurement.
{"formula": "Sr2CuSi2O7", "space_group": "P-42_1m", "property": "vacancy", "of": {"defect": "O vacancy", "site": ["O", "8f", 0.081, 0.1931, 0.8219], "charge": 0}, "method": {"name": "r²SCAN supercell, relaxed in a fixed cell", "program": "dft", "known_error": "In 25 pure metals the vacancy's energy was 0.3 eV from the measured one on average and up to 1.1 eV off, and O's in twelve oxides 0.8 eV and up to 1.9; no alloy or metallic compound was checked, and of magnetic compounds only two oxides, whose O vacancies were 0.3 and 0.9 eV too high."}, "notes": ["It is in an antiferromagnetic supercell of 96 atoms that repeats every 11.5 Å.", "In the compound the chemical potential of O is at most its element's, and wherever it is lower, the vacancy costs less by as much.", "This functional tends to spread electrons that may really be localised, with a distortion and a deep level, and no starting structure was made to localise a single one.", "Only the neutral defect was calculated, though in a crystal with a gap a charged one may cost less.", "An element's sites are numbered in the order in which the structure lists them.", "The remaining notes are on the crystal's structure and ground state.", "r²SCAN can choose the wrong magnetic order, or give one to a crystal that really has none."], "caution": "The crystal's structure or ground state is in some doubt; see the notes after the results.", "structure": {"cell": {"a": 8.126, "c": 5.048}, "sites": [["Sr", "4e", 0.1662, 0.6662, 0.4919], ["Cu", "2a", 0, 0, 0], ["Si", "4e", 0.3637, 0.8637, 0.0363], ["O", "2c", 0, 0.5, 0.8488], ["O", "4e", 0.3651, 0.8651, 0.7194], ["O", "8f", 0.081, 0.1931, 0.8219]], "relaxed_in": "r²SCAN", "starting_structure": "a calculated one from the Materials Project"}, "values": {"formation_energy_with_its_atom_put_in_its_element_eV": 4.71, "the_same_with_no_atom_moved_eV": 5.52, "element_as": "O₂ molecules", "change_of_net_moment_muB": null}, "ground_state": {"method": "r²SCAN", "program": "dft", "energy_above_hull_meV_per_atom": 37, "magnetic_order": "antiferromagnetic"}, "notes_on_the_results": {"notes": ["Of the sites that DFT relaxed, the cheapest is O3.", "Relaxing moves the nearest atoms: 1 Si by 0.03 Å inwards; 1 Cu by 0.26 Å inwards. The distances that shorten by 0.4 Å or more, to under 3.6 Å, are 1 Cu–Si from 3.16 to 2.54 Å, 2 O–Sr from 4.03 to 3.46 Å, 1 O–Sr from 4.03 to 3.55 Å, 1 O–Si from 3.69 to 2.86 Å, 1 Cu–O from 4.32 to 3.39 Å, 1 Cu–O from 4.13 to 3.50 Å and 6 more, which may include new bonds. Further out, 2 O move by 0.7 to 0.8 Å.", "It has a net moment of 0.62 μB. This cell's electrons don't divide between the spins in whole numbers, as a lone defect's would, so its moment is unsure. The crystal's gap in r²SCAN is 1.39 eV, and the vacancy leaves 1.0 electrons in the conduction band or near it. Further filled levels lie up to about 0.2 eV above the valence band. In so small a cell, the vacancy's energy can lie 0.5 eV from a lone one's.", "A learned potential (PET-OMat) gave DFT its first guess, and found no other low minimum by pushing the atoms around this vacancy. From the undistorted crystal, DFT reached the same energy. Further sites were relaxed only with that potential, which puts O1 higher, though it can misrank them, but can't rule out O2.", "The remaining notes are on the crystal's structure and ground state.", "Without a U, the gap in r²SCAN of a compound with moments on an open d shell can be several times too narrow."]}, "run_times": {"this_property": ["The learned potential PET-OMat, relaxations of a supercell with a vacancy (95 atoms, 3 defect positions): 4.1 min on 16 vCPUs (AMD EPYC).", "r²SCAN relaxation in a fixed cell, 3 runs (9 k-points, spin-polarised): from 1.9 min (96 atoms, 6 steps) to 3.1 min (95 atoms, 8 steps) on 16 vCPUs (AMD EPYC), summing to 7.3 min.", "r²SCAN single point, 4 runs (spin-polarised): from 14 s (24 atoms, 64 k-points) to 2.1 min (95 atoms, 16 k-points) on 16 vCPUs (AMD EPYC), summing to 5.1 min.", "r²SCAN single point (24 atoms, 36 k-points, spin-polarised): 30 s on 4 vCPUs (AMD EPYC).", "Together these used 4.4 vCPU-hours.", "Its runs, timed or not, include those on the perfect crystal, but not any shared ones behind its element's energy."]}}